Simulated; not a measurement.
{"formula": "Rb3NaCr2Br9", "space_group": "P-3m1", "property": "effective masses", "method": {"name": "r²SCAN+U+rVV10 without spin–orbit coupling or phonons, as the bare bands' conductivity masses, averaged over each edge's carriers at 300 K", "program": "The DFT code and BoltzTraP2 26.3.1", "known_error": "We have no test on magnets, whose masses depend strongly on the functional and the U."}, "notes": ["A carrier's mass is the harmonic mean over directions.", "The distance to the next band is the least at one k-point, among the states within 0.1 eV of the edge.", "The masses are averaged over magnetic domains.", "A density-of-states mass is that of one band with both spins which would hold as many carriers.", "The moments are held in their order, which a real crystal may have lost at 300 K. Another order, even of nearly the same energy, can halve or double a heavy mass.", "These masses can depend strongly on the U, and with the same U two codes differed by a quarter in one of our tests. Real carriers in such a crystal may hop as small polarons, which are left out.", "The remaining notes are on the crystal's structure and ground state.", "In our tests on five chlorides and bromides, the gap in r²SCAN with a U was up to 1.5 eV too narrow.", "r²SCAN+U+rVV10 can choose the wrong magnetic order, or give one to a crystal that really has none."], "caution": "Some of these results are doubtful; see the notes after them.", "values": {"electron_mass_mₑ": 0.55, "electron_masses_by_direction_mₑ": {"in the ab plane": 0.49, "along c": 0.71}, "electron_density_of_states_mass_mₑ": 0.5, "effective_density_of_conduction_states_at_300_K_per_cm3": 9e+18, "conduction_bottom_at": "L", "distance_to_the_next_conduction_band_of_its_spin_eV": 0.2, "distance_to_the_conduction_bottom_of_the_other_spin_eV": 2.36, "hole_mass_mₑ": 2.1, "hole_masses_by_direction_mₑ": {"in the ab plane": 1.9, "along c": 2.8}, "hole_density_of_states_mass_mₑ": 3.7, "effective_density_of_valence_states_at_300_K_per_cm3": 1.8e+20, "valence_top_at": "L", "distance_to_the_next_valence_band_of_its_spin_eV": 1.14, "distance_to_the_valence_top_of_the_other_spin_eV": 1.19}, "structure": {"cell": {"a": 7.477, "c": 9.236}, "sites": [["Rb", "1a", 0, 0, 0], ["Rb", "2d", "1/3", "2/3", 0.3405], ["Na", "1b", 0, 0, 0.5], ["Cr", "2d", "1/3", "2/3", 0.8357], ["Br", "3e", 0.5, 0, 0], ["Br", "6i", 0.1729, 0.8271, 0.6817]], "relaxed_in": "r²SCAN+U+rVV10 (U = 1 eV on Cr)", "starting_structure": "a calculated one from the Alexandria database"}, "ground_state": {"method": "r²SCAN+U+rVV10", "program": "dft", "energy_above_hull_meV_per_atom": 36, "magnetic_order": "ferromagnetic", "kind_of_order_is_decided_in_this_method": false}, "notes_on_the_results": {"notes": ["The gap of these bands, 0.20 eV, is well under HSE06's, 0.41, but HSE06 can overstate the gaps of such compounds, so either may be the nearer.", "The real crystal may be a metal, without these band edges.", "The remaining notes are on the crystal's structure and ground state.", "The magnetic order is undecided, since an order that lay near or below parallel spins in rougher runs has no final run on this structure.", "A distortion to a lower symmetry strains the crystal by up to 1.0% and shifts atoms by up to 0.04 Å, which is averaged out in the structure that is given."]}, "run_times": {"this_property": ["r²SCAN+U+rVV10 single point with band energies, 5 runs (15 atoms, 100 k-points, spin-polarised): from 37 s (bands at 74 k-points) to 2.1 min (bands at 320 k-points) on 16 vCPUs (Intel Xeon), summing to 7.6 min.", "BoltzTraP2, band interpolation and Boltzmann transport (15 atoms, 3 bands, 581 irreducible k-points): 7 s on 4 vCPUs (Intel Xeon).", "Together these used 2.0 vCPU-hours."]}}